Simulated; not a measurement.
{"formula": "TiTa4W3", "space_group": "Pmmm", "property": "surface energy and work function", "of": {"face": "(0 1 0)", "terminations": ["Ta2W2, with TiTa2W at 2.29 Å beneath it as cut", "TiTa2W, with Ta2W2 at 2.29 Å beneath it as cut"]}, "method": {"name": "r²SCAN on a slab", "program": "dft", "known_error": "In our r²SCAN tests, work functions were 0.2 eV too low on average and up to 0.7 (37 faces of 16 crystals), and five elements' mean surface energies within 21% of measurement; compounds' are untested."}, "notes": ["The surface stress is rough: in our test on one face of a metal, it went from 0.8 to 1.9 N/m with the mesh and the thickness.", "The slab's two sides differ, so its energy and stress are their means, and any pair of numbers is in the order of the terminations.", "The slab is bare and stoichiometric. A learned potential (PET-OMat) chose its cut and starting positions, from which r²SCAN relaxed it, with its middle held. A reconstruction may have been missed, and no other thickness was tried.", "The values leave out spin–orbit coupling."], "structure": {"cell": {"a": 3.232, "b": 4.577, "c": 9.171}, "sites": [["Ti", "1a", 0, 0, 0], ["Ta", "1f", 0.5, 0.5, 0], ["Ta", "1h", 0.5, 0.5, 0.5], ["Ta", "2s", 0.5, 0, 0.2563], ["W", "1c", 0, 0, 0.5], ["W", "2r", 0, 0.5, 0.2453]], "relaxed_in": "r²SCAN", "starting_structure": "a calculated one from the Alexandria database", "slab": {"atoms": 24, "thickness_A": 13.7, "surface_cell": {"a": 3.23, "b": 9.17, "gamma": 90.0}}}, "values": {"mean_surface_energy_J_per_m2": 2.88, "work_function_eV": [4.87, 4.72], "mean_tensile_surface_stress_averaged_over_directions_N_per_m": 3.2, "outer_atoms_move_out_from_slab_middle_A": [{"Ta": -0.03, "W": -0.13}, {"Ti": 0.02, "Ta": -0.09, "W": -0.1}]}, "ground_state": {"method": "r²SCAN", "program": "dft", "energy_above_hull_meV_per_atom": 22, "magnetic_order": "none"}, "notes_on_the_results": {"notes": ["The cut breaks 20.2 Ta–W (2.80 Å), 13.5 Ta–Ta (3.20 to 3.28 Å), 6.7 Ti–Ta (2.80 Å), 6.7 Ti–W (3.21 Å) and 6.7 W–W (3.27 Å) bonds per nm², for the two new faces together."]}, "run_times": {"this_property": ["The learned potential PET-OMat, first guess at the structure, which DFT may not use (8 atoms): 9 s on 4 vCPUs (Intel Xeon).", "The learned potential PET-OMat, screening and relaxations of candidate slabs, 3 runs (at most 112 atoms): from 21 s (1 face) to 2.1 min (12 faces) on 16 vCPUs (AMD EPYC), summing to 3.0 min.", "r²SCAN relaxation in a fixed cell, 2 runs (cell with vacuum, 5 steps): 1.7 min (16 atoms, 96 k-points) and 2.0 min (24 atoms, 48 k-points) on 4 vCPUs (Intel Xeon 6975P-C).", "r²SCAN relaxation in a fixed cell (24 atoms, 48 k-points, cell with vacuum, 7 steps): 6 s on one H100 GPU.", "r²SCAN single point, 6 runs: from 43 s (8 atoms, 1,530 k-points) to 4.8 min (24 atoms, 102 k-points, cell with vacuum) on 4 vCPUs (Intel Xeon), summing to 12 min.", "r²SCAN relaxation in a fixed cell (48 atoms, 24 k-points, cell with vacuum, 6 steps): 4.6 min on 16 vCPUs (Intel Xeon).", "r²SCAN single point, 2 runs: 25 s (16 atoms, 816 k-points) and 71 s (48 atoms, 51 k-points, cell with vacuum) on 16 vCPUs (AMD EPYC).", "Together these used 3.5 vCPU-hours and 6 s of an H100.", "These runs were for 4 cuts of its faces together."]}}